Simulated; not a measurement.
{"formula": "CH10AlFN2O6P2", "space_group": "Cmcm", "property": "point defect", "of": {"defect": "F vacancy"}, "method": {"name": "DD-RSH-CAM supercell at one k-point, with the atoms held where r²SCAN+rVV10 left them after a search in PBEsol, and corrected for its size", "program": "VASP 6.6.1, with our DFT code for the band gap and the permittivities, and pydefect 0.10.1 for the correction", "known_error": "Seven anion vacancies' levels were 0.2 eV from measured ones on average."}, "notes": ["Charges from +1 to −1 were calculated, in a supercell of 92 atoms whose images lie 9.1 Å apart. There, at one mean-value k-point, away from Γ, VASP relaxed seven defect structures with PBEsol, and then, with r²SCAN+rVV10, the best at each charge that the defect held. A relaxation stops, often at its first step in the second functional, once it is predicted to gain under 4 meV more in the first or 8 meV in the second, and that gain is counted. One that runs out of steps may have up to 50 meV left. The size correction (after Kumagai and Oba) uses a static permittivity of 4.6 to 5.6 by axis.", "The remaining notes are on the crystal's structure and ground state.", "The gap in r²SCAN+rVV10 is typically 20 to 30% too narrow, by our tests."], "caution": "Some of these results are doubtful; see the notes after them.", "values": {"stable_charges": null, "transition_levels": null}, "structure": {"cell": {"a": 16.613, "b": 7.374, "c": 7}, "sites": [["N", "8g", 0.1782, 0.238, 0.25], ["H", "8f", 0, 0.5167, 0.6261], ["H", "8g", 0.1764, 0.3792, 0.25], ["H", "8g", 0.2373, 0.1919, 0.25], ["H", "16h", 0.1477, 0.1944, 0.1301], ["Al", "4a", 0, 0, 0], ["C", "4c", 0, 0.5726, 0.25], ["P", "8g", 0.0885, 0.7166, 0.25], ["O", "8g", 0.1652, 0.6086, 0.25], ["O", "16h", 0.0807, 0.1639, 0.5701], ["F", "4c", 0, 0.0935, 0.25]], "relaxed_in": "r²SCAN+rVV10", "starting_structure": "a measured one from the Crystallography Open Database"}, "ground_state": {"method": "r²SCAN+rVV10", "program": "our DFT code", "energy_above_hull_meV_per_atom": 0, "magnetic_order": "none"}, "notes_on_the_results": {"notes": ["VASP then ran DD-RSH-CAM on three of the defect's structures and on the perfect cell, with the atoms held. Those are the states that were stable in r²SCAN or might become so, and the hybrid hasn't tested any other charge. The valence-band top is the perfect cell's highest level, moved by r²SCAN's step from its k-point to the true top, and the gap of 10.1 eV is DD-RSH-CAM's by our DFT code. DD-RSH-CAM's share of exact exchange falls from 100% at short range to 43% at long range, which is the inverse of the crystal's electronic permittivity, and is half way between at 0.4 Å.", "Its levels in DD-RSH-CAM aren't settled, since not every run finished soundly.", "Counting from the valence-band top, the study from r²SCAN+rVV10's energies, in HSE06's gap of 7.3 eV, has (+1/0) at 5.33 eV; (0/−1) at 5.96 eV. That puts (+1/0) 2.01 eV and (0/−1) 1.38 eV below HSE06's conduction-band bottom.", "These further numbers aren't settled. By DD-RSH-CAM's own states, at +1 and −1, (+1/−1) lies 2.27 eV below the conduction-band bottom."]}, "run_times": {"this_property": ["Our DFT code, r²SCAN DFPT permittivity and Born charges with their ground state (46 atoms, 24 k-points, further k-points of its own for the field's response): 17 s on 16 vCPUs (AMD EPYC).", "Our DFT code, RPA@r²SCAN dielectric matrix at one q-point with its ground state (46 atoms, 4 k-points, 1,789 empty bands, 150 eV screening cutoff): 2.7 min on 16 vCPUs (Intel Xeon).", "Our DFT code, DD-RSH-CAM single point (46 atoms, 3×3×3 k-mesh): 86 s on 16 vCPUs (Intel Xeon).", "Our DFT code, DD-RSH-CAM's screened stand-in single point with band energies (46 atoms, 3×3×3 k-mesh, bands at 2 k-points): 2.0 min on 16 vCPUs (Intel Xeon).", "Our DFT code, r²SCAN single point (46 atoms, 24 k-points): 11 s on 4 vCPUs (AMD EPYC).", "Our DFT code, r²SCAN single point (46 atoms, 90 k-points): 11 s on 16 vCPUs (AMD EPYC).", "Our DFT code, r²SCAN single point with band energies, 2 runs (46 atoms, 24 k-points): 8 s (bands at 18 k-points) and 11 s (bands at 33 k-points) on 16 vCPUs (AMD EPYC).", "Our DFT code, HSE06 single point with band energies (46 atoms, 3×3×3 k-mesh, bands at 2 k-points): 2.1 min on 16 vCPUs (AMD EPYC).", "Our DFT code, r²SCAN single point with band energies (46 atoms, 48 k-points, bands at 4 k-points): 8 s on 16 vCPUs (AMD EPYC).", "Our DFT code, r²SCAN DFPT Γ-point phonons, permittivity and Born charges with their ground state (46 atoms, 24 k-points, further k-points of its own for the field's response): 65 s on 16 vCPUs (AMD EPYC).", "pydefect, finite-size charge corrections, 8 runs: 2 to 5 s each on 4 vCPUs, summing to 28 s.", "Its runs, timed or not, include those on the perfect crystal, and the semilocal search for the defect's structures."]}}